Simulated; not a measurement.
{"formula": "Ag10Si3S11", "space_group": "P-1", "property": "point defect", "of": {"defect": "Al on Si's site", "site": ["Si", "2i", 0.1938, 0.1793, 0.0639]}, "method": {"name": "HSE06 supercell at one k-point, with the atoms held where r²SCAN left them after a search in PBEsol, and corrected for its size", "program": "VASP 6.6.1, with our DFT code for the band gap and the permittivities, and pydefect 0.10.1 for the correction"}, "notes": ["Charges from +1 to −1 were calculated, in a supercell of 96 atoms whose images lie 12.8 Å apart. There, at one mean-value k-point, away from Γ, VASP relaxed twelve defect structures with PBEsol, and then, with r²SCAN, the best at each charge that the defect held. A relaxation stops, often at its first step in the second functional, once it is predicted to gain under 4 meV more in the first or 8 meV in the second, and that gain is counted. One that runs out of steps may have up to 50 meV left. The size correction (after Kumagai and Oba) uses a static permittivity of 11.3 to 14.7 by axis. Of three sites it is on the one that is lowest at a charge of −1, by 0.16 and 0.16 eV in PBEsol. Its other charges were started only there, and on another site its levels may differ.", "Only the nearest neighbours are listed, so longer bonds may be left out.", "A shallow level's depth isn't the hybrid's own, since the model takes its mass and permittivity from the study in r²SCAN.", "The remaining notes are on the crystal's structure and ground state.", "r²SCAN puts Cu's and Ag's filled d levels too high, so such a compound's gap is typically 0.6 to 1.1 eV too narrow, and can close."], "caution": "Some of these results are doubtful; see the notes after them.", "structure": {"cell": {"a": 6.433, "b": 12.389, "c": 13.569, "alpha": 68.7, "beta": 80.06, "gamma": 79.15}, "sites": [["Ag", "2i", 0.0087, 0.2668, 0.3129], ["Ag", "2i", 0.0588, 0.687, 0.4706], ["Ag", "2i", 0.1143, 0.9625, 0.6534], ["Ag", "2i", 0.2051, 0.5852, 0.0357], ["Ag", "2i", 0.2349, 0.4007, 0.8316], ["Ag", "2i", 0.2864, 0.8375, 0.1225], ["Ag", "2i", 0.2851, 0.3615, 0.6297], ["Ag", "2i", 0.3278, 0.0234, 0.9009], ["Ag", "2i", 0.3916, 0.9674, 0.2989], ["Ag", "2i", 0.3367, 0.7308, 0.8108], ["Si", "2i", 0.1938, 0.1793, 0.0639], ["Si", "2i", 0.3024, 0.5137, 0.3021], ["Si", "2i", 0.4845, 0.2094, 0.4604], ["S", "2i", 0.0168, 0.5258, 0.6647], ["S", "2i", 0.0312, 0.3285, 0.1049], ["S", "2i", 0.1053, 0.0175, 0.1782], ["S", "2i", 0.1111, 0.2021, 0.911], ["S", "2i", 0.1945, 0.8639, 0.5141], ["S", "2i", 0.285, 0.1564, 0.609], ["S", "2i", 0.3232, 0.6796, 0.3084], ["S", "2i", 0.3954, 0.1718, 0.3365], ["S", "2i", 0.4704, 0.4962, 0.1577], ["S", "2i", 0.4705, 0.8186, 0.9456], ["S", "2i", 0.4819, 0.3963, 0.4295]], "relaxed_in": "r²SCAN", "starting_structure": "a calculated one from the Materials Project"}, "values": {"host_band_gap_eV": 2.01, "stable_charges": [0, -1], "transition_levels": [{"charges": "0/-1", "above_valence_band_eV": 0.16, "below_conduction_band_eV": 1.85, "kind": "shallow acceptor"}]}, "ground_state": {"method": "r²SCAN", "program": "our DFT code", "energy_above_hull_meV_per_atom": 0, "magnetic_order": "none"}, "notes_on_the_results": {"notes": ["VASP then ran HSE06 on two of the defect's structures and on the perfect cell, with the atoms held. Those are the states that were stable in r²SCAN or might become so, and the hybrid hasn't tested any other charge. The valence-band top is the perfect cell's highest level, moved by r²SCAN's step from its k-point to the true top, and the gap of 2.0 eV is HSE06's by our DFT code.", "As the Fermi level rises through the gap, the defect's charge goes from 0 to −1. (0/−1) is shallow: no deeper state of its hole was found, and a hydrogen-like model with a calculated band mass of 1.9 free-electron masses binds it by roughly 0.16 eV. No positive state was found to be stable in the gap.", "Counting from the valence-band top, the study from r²SCAN's energies, in the same gap, has (0/−1) shallow, about 0.16 eV from the valence-band top by a hydrogen-like model.", "At a charge of −1, it has 4 S at 2.26 Å, where Si had 4 S at 2.15 Å.", "In HSE06 some of the charge is in a band at a charge of 0, so that state is left out.", "These further numbers aren't settled. A state at a charge of 0 isn't counted, since some of the charge is in a band. If it is counted, then by HSE06's own states, at 0 and −1, (0/−1) lies 0.09 eV above the valence-band top. The energy of so spread a hole depends on the cell. At its one k-point, the perfect crystal's highest filled level lies 0.09 eV below the valence-band top, and the hole gains up to 0.07 eV by exchange with itself.", "The remaining notes are on the crystal's structure and ground state.", "The crystal's relaxation moved far from the starting structure."], "on_the_method": {"known_error": "Only two deep acceptors' levels were checked, which were 0.06 and 0.13 eV deeper than measured."}}, "run_times": {"this_property": ["Our DFT code, r²SCAN single point (48 atoms, 12 k-points): 7 s on 16 vCPUs (AMD EPYC).", "Our DFT code, HSE06 single point with band energies (48 atoms, 6 k-points, bands at 1 k-point): 4.8 min on 32 vCPUs (Intel Xeon).", "Our DFT code, r²SCAN single point with band energies (48 atoms, 30 k-points, bands at 4 k-points): 61 s on 16 vCPUs (Intel Xeon).", "Our DFT code, r²SCAN DFPT Γ-point phonons, permittivity and Born charges with their ground state (48 atoms, 24 k-points, further k-points of its own for the field's response): 38 min on 16 vCPUs (Intel Xeon).", "Our DFT code, r²SCAN DFPT Γ-point phonons with their ground state (48 atoms, 72 k-points): 70 min on 16 vCPUs (Intel Xeon).", "pydefect, finite-size charge corrections, 14 runs: 2 to 3 s each on 4 vCPUs, summing to 34 s.", "Its runs, timed or not, include those on the perfect crystal, and the semilocal search for the defect's structures."]}}